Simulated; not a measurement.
{"material": "amorphous SiO₂/largely crystalline HfO₂ with an oxide layer of 50% Ca and 50% U", "family": "dipole layers between amorphous silica and largely crystalline hafnia", "design": {"dopant": "U", "codopant": "Ca", "share": 50}, "added_cations_1e14_per_cm2": {"Ca": 3.63, "U": 3.63}, "method": "Learned potentials made this structure. NEP89 quenched the two films, and PET-MAD relaxed them, and then, with every mass set to 25 u, melted the middle of the stack at 5000 K, held it at 3200 K for 4.5 ps, cooled it to 1400 K in 9 ps and then to 100 K, and relaxed it. r²SCAN at 500 eV (PAW, Γ point, dipole correction) then relaxed it for up to 12 steps, towards 0.12 eV/Å. Atoms tagged 0 stayed where the potentials put them, and those tagged 2 moved as one body. The undoped stacks' and crystalline oxides' values were calculated beforehand in the DFT code, with the same PAW files. A threshold shift is the vacuum step of a blank, which is the same stack with a layer of HfO₂, less this stack's.", "check_against_measurements": "This method missed its check: for six elements, differences between mean shifts were 0.32 V off, where 0.25 was allowed and predicting no change gives 0.44. That supports a large change's direction, and not its size. The other quantities are unchecked. No measured shift was compared for Ca. No measured shift was compared for U.", "limits": "There is no silicon channel, gate metal or fixed charge, and the layer was put at the interface by hand. The potentials have no explicit long-range electrostatics. PET-MAD's energies favour large dipoles more than r²SCAN's do, so it probably exaggerates differences between layers. The slab's free faces can set its gap. The melt's height is fixed by an assumed volume for each oxide, which the added thickness mostly repeats.", "note": "This is one small glass. Its step scatters from glass to glass by 0.6 to 1.2 V, depending on the layer, so only the mean of many is a prediction. A state's shares are as the DFT code divides it among the atoms, and another division would give other shares.", "zero_of_the_shifts": "The blank only adds HfO₂ to HfO₂, which should shift nothing, yet its vacuum step lies 0.26 ± 0.05 V from that of the stack with no layer, for an unknown cause. So the zero of these shifts is unsure by about that much, and those from the blank were mostly more negative than the measured ones.", "threshold_shift_of_all_cells_V": {"mean": -0.321, "standard_error": 0.074, "cells": 124, "mean_from_the_stack_with_no_layer": -0.041}, "r2SCAN": {"vacuum_step_hafnia_less_silica_eV": -1.141, "slab_gap_eV": 1.848, "highest_filled_state_shares": {"O": 0.93, "Si": 0.0, "Hf": 0.04, "U": 0.03, "Ca": 0.0}, "lowest_empty_state_shares": {"O": 0.1, "Si": 0.0, "Hf": 0.0, "U": 0.89, "Ca": 0.0}, "threshold_shift_V": -0.684, "largest_force_left_eV_per_angstrom": 0.08, "dopants": {"Ca": {"effective_coordination_number": 4.47, "oxygen_bond_angstrom": 2.329, "share_of_its_oxygens_on_Si": 0.24, "share_of_its_oxygens_on_Hf": 0.53}, "U": {"effective_coordination_number": 4.73, "oxygen_bond_angstrom": 2.032, "share_of_its_oxygens_on_Si": 0.26, "share_of_its_oxygens_on_Hf": 0.42}}, "Si_O_Si_bridges": 44, "oxygens_on_one_Si": 8, "O_O_bonds": 0}, "structure_from_the_learned_potentials": {"cell_angstrom": [10.5, 10.5, 30.0], "elements": "O Si O O O O O O Si Si O O O Si O O O Si O O Si O O O Si Si O Si Si Si Si O O O O O O Si Si O Si O Si O O O O O Si Si O O O Si O O O Si O O Si O Si O O Si Si O O O O O Hf O O O Hf O O O O O O O O O Hf O Hf O O O O O O O Hf O O O O O Hf O Hf O O O Hf O Hf Hf Hf O O O Hf O Hf Hf O O O Hf Hf O Hf O Hf O O Hf O O O Hf O Hf Hf Hf O Hf O O O U O Ca O O U Ca O O O O O O O U O O Ca O O U Ca O", "tags": "110000110001111101010001101100011000100010010101110001001001010101101000212111222211222212122122111221111212222212121111211221222122111112122111111111111111111111111111", "positions_angstrom": [[2.942, 9.898, 12.547], [0.67, 1.269, 9.496], [7.84, 9.416, 5.922], [8.157, 5.403, 7.712], [1.144, 0.239, 6.169], [3.814, 4.537, 5.91], [6.633, 7.188, 12.425], [6.812, 0.86, 9.937], [5.002, 1.686, 6.444], [2.759, 5.348, 6.872], [5.724, 2.92, 5.699], [9.457, 0.671, 15.716], [6.536, 8.488, 10.249], [4.316, 9.425, 11.865], [7.267, 8.485, 14.736], [4.268, 7.824, 11.508], [7.448, 3.324, 9.22], [1.405, 3.135, 13.35], [1.737, 1.59, 8.291], [4.601, 10.16, 10.441], [8.158, 5.497, 6.084], [0.932, 2.723, 5.971], [3.029, 6.828, 6.291], [9.428, 4.81, 10.12], [9.638, 8.781, 12.114], [9.995, 9.21, 8.974], [9.823, 8.613, 10.486], [9.898, 3.687, 11.222], [6.322, 9.556, 6.488], [4.019, 7.942, 6.906], [8.679, 4.283, 8.762], [5.424, 5.895, 10.263], [9.692, 7.443, 13.025], [1.177, 5.092, 6.771], [6.14, 9.698, 8.106], [0.122, 8.522, 5.926], [0.001, 2.455, 10.356], [4.744, 5.787, 8.768], [5.435, 4.437, 6.153], [9.903, 0.354, 9.024], [5.755, 7.311, 11.06], [5.652, 0.36, 5.828], [0.051, 3.935, 6.549], [8.596, 5.023, 14.216], [9.838, 3.474, 7.944], [5.106, 2.942, 10.411], [8.956, 8.503, 7.962], [1.565, 0.408, 10.546], [1.577, 0.177, 12.131], [6.156, 2.311, 9.421], [4.578, 7.365, 8.343], [5.369, 8.294, 6.074], [9.338, 4.465, 5.595], [6.918, 8.651, 13.171], [8.583, 6.984, 5.684], [2.973, 9.179, 6.816], [2.398, 2.938, 16.875], [1.333, 9.26, 6.773], [5.412, 1.902, 7.99], [9.329, 4.374, 18.924], [9.041, 8.372, 6.34], [7.001, 7.856, 19.042], [1.845, 1.586, 6.671], [8.169, 9.431, 12.446], [5.596, 4.886, 7.715], [7.724, 3.75, 13.461], [6.046, 9.96, 9.68], [3.397, 1.702, 6.262], [0.309, 9.806, 12.616], [3.217, 5.222, 8.455], [0.969, 8.95, 8.329], [6.674, 5.241, 5.454], [6.484, 7.826, 24.119], [7.597, 9.637, 17.277], [10.44, 6.087, 24.493], [9.323, 2.629, 20.861], [8.296, 9.493, 19.193], [1.253, 6.044, 14.769], [2.382, 9.583, 24.54], [5.187, 9.575, 24.489], [2.701, 4.328, 22.716], [10.481, 4.339, 22.529], [4.713, 7.231, 15.827], [9.536, 7.803, 18.958], [2.383, 6.078, 24.534], [7.956, 0.829, 22.728], [6.482, 0.826, 24.116], [7.628, 9.58, 24.546], [0.207, 4.384, 20.43], [10.487, 0.83, 22.532], [6.827, 4.5, 18.764], [10.432, 2.59, 24.483], [2.706, 0.828, 22.725], [1.378, 6.127, 20.63], [5.237, 7.82, 22.531], [7.959, 7.833, 22.735], [2.734, 9.858, 18.656], [1.39, 9.733, 20.341], [4.158, 4.209, 18.858], [5.23, 4.325, 22.523], [2.376, 2.582, 24.535], [5.576, 9.575, 12.903], [5.244, 0.808, 20.451], [2.054, 7.842, 18.807], [2.722, 2.667, 19.151], [10.489, 7.844, 22.54], [1.561, 4.397, 18.845], [7.953, 4.334, 22.723], [3.821, 6.077, 23.006], [7.624, 2.58, 24.534], [9.071, 6.083, 23.019], [1.233, 4.332, 24.112], [2.863, 6.01, 19.118], [5.236, 0.822, 22.528], [9.441, 9.578, 20.913], [5.186, 6.071, 24.485], [5.421, 7.736, 20.346], [6.53, 2.45, 20.275], [0.441, 7.919, 20.403], [8.113, 6.1, 19.241], [5.182, 2.578, 24.482], [10.272, 8.043, 15.789], [6.691, 9.964, 20.277], [1.239, 7.833, 24.123], [1.233, 0.832, 24.117], [4.068, 6.076, 20.871], [3.822, 9.579, 23.011], [7.628, 6.076, 24.544], [9.066, 2.583, 23.009], [7.434, 2.139, 17.279], [10.438, 9.591, 24.504], [3.817, 2.579, 23.005], [4.762, 6.84, 18.613], [6.649, 6.054, 20.721], [4.15, 9.46, 20.749], [8.094, 2.738, 19.012], [4.048, 2.637, 20.901], [6.479, 4.327, 24.111], [0.174, 0.924, 20.385], [9.075, 9.583, 23.023], [2.707, 7.831, 22.728], [5.487, 4.314, 20.389], [3.993, 1.029, 18.898], [9.328, 6.052, 20.887], [2.781, 3.836, 13.793], [6.039, 8.195, 16.848], [7.321, 6.565, 16.801], [4.51, 4.068, 12.122], [6.264, 4.282, 13.249], [4.716, 9.286, 17.789], [9.426, 6.601, 15.041], [1.063, 1.103, 16.298], [10.154, 5.286, 16.469], [8.62, 3.368, 12.141], [1.358, 2.621, 20.669], [7.746, 2.436, 14.399], [9.165, 0.868, 18.976], [1.592, 1.588, 12.909], [0.644, 4.043, 12.22], [1.622, 4.512, 15.937], [5.84, 0.439, 15.577], [2.202, 9.821, 16.79], [2.308, 7.813, 15.979], [2.87, 5.768, 16.954], [0.567, 3.049, 14.772], [7.618, 0.758, 15.656], [5.367, 5.074, 17.041], [1.411, 1.095, 18.64]]}, "structure_after_r2SCAN": {"cell_angstrom": [10.5, 10.5, 30.0], "elements": "O Si O O O O O O Si Si O O O Si O O O Si O O Si O O O Si Si O Si Si Si Si O O O O O O Si Si O Si O Si O O O O O Si Si O O O Si O O O Si O O Si O Si O O Si Si O O O O O Hf O O O Hf O O O O O O O O O Hf O Hf O O O O O O O Hf O O O O O Hf O Hf O O O Hf O Hf Hf Hf O O O Hf O Hf Hf O O O Hf Hf O Hf O Hf O O Hf O O O Hf O Hf Hf Hf O Hf O O O U O Ca O O U Ca O O O O O O O U O O Ca O O U Ca O", "tags": "110000110001111101010001101100011000100010010101110001001001010101101000212111222211222212122122111221111212222212121111211221222122111112122111111111111111111111111111", "positions_angstrom": [[3.022, 9.922, 12.55], [0.66, 1.286, 9.495], [7.84, 9.416, 5.922], [8.157, 5.403, 7.712], [1.144, 0.239, 6.169], [3.814, 4.537, 5.91], [6.719, 7.135, 12.334], [6.854, 0.856, 9.919], [5.002, 1.686, 6.444], [2.759, 5.348, 6.872], [5.724, 2.92, 5.699], [9.947, 0.721, 15.355], [6.568, 8.486, 10.218], [4.391, 9.414, 11.873], [7.625, 8.378, 14.542], [4.316, 7.815, 11.511], [7.448, 3.324, 9.22], [1.51, 3.177, 13.24], [1.737, 1.59, 8.291], [4.649, 10.161, 10.457], [8.158, 5.497, 6.084], [0.932, 2.723, 5.971], [3.029, 6.828, 6.291], [9.462, 4.85, 10.074], [9.746, 8.772, 12.051], [9.995, 9.21, 8.974], [9.898, 8.571, 10.448], [9.879, 3.728, 11.19], [6.322, 9.556, 6.488], [4.019, 7.942, 6.906], [8.679, 4.283, 8.762], [5.445, 5.881, 10.252], [9.847, 7.414, 12.904], [1.177, 5.092, 6.771], [6.14, 9.698, 8.106], [0.122, 8.522, 5.926], [-0.062, 2.446, 10.361], [4.744, 5.787, 8.768], [5.435, 4.437, 6.153], [9.903, 0.354, 9.024], [5.789, 7.305, 11.013], [5.652, 0.36, 5.828], [0.051, 3.935, 6.549], [8.88, 5.032, 14.241], [9.838, 3.474, 7.944], [5.17, 2.921, 10.46], [8.956, 8.503, 7.962], [1.604, 0.459, 10.538], [1.647, 0.195, 12.113], [6.175, 2.297, 9.415], [4.578, 7.365, 8.343], [5.369, 8.294, 6.074], [9.338, 4.465, 5.595], [7.055, 8.591, 13.052], [8.583, 6.984, 5.684], [2.973, 9.179, 6.816], [2.984, 2.967, 16.449], [1.333, 9.26, 6.773], [5.412, 1.902, 7.99], [9.866, 4.403, 18.543], [9.041, 8.372, 6.34], [7.586, 7.998, 18.729], [1.845, 1.586, 6.671], [8.265, 9.424, 12.327], [5.596, 4.886, 7.715], [7.889, 3.875, 13.549], [6.078, 9.964, 9.67], [3.397, 1.702, 6.262], [0.387, 9.811, 12.575], [3.217, 5.222, 8.455], [0.969, 8.95, 8.329], [6.674, 5.241, 5.454], [7.092, 7.928, 23.679], [8.235, 9.557, 16.869], [11.048, 6.189, 24.052], [9.916, 2.678, 20.438], [8.928, 9.596, 18.806], [1.585, 6.094, 14.536], [2.99, 9.685, 24.1], [5.795, 9.677, 24.049], [3.308, 4.43, 22.276], [11.089, 4.441, 22.089], [5.151, 7.614, 15.469], [10.132, 7.879, 18.517], [2.991, 6.179, 24.093], [8.564, 0.931, 22.288], [7.09, 0.928, 23.676], [8.236, 9.682, 24.105], [0.774, 4.476, 19.988], [11.095, 0.932, 22.092], [7.399, 4.506, 18.316], [11.04, 2.692, 24.043], [3.314, 0.93, 22.284], [1.993, 6.166, 20.15], [5.845, 7.922, 22.09], [8.567, 7.935, 22.294], [3.336, 9.93, 18.302], [1.978, 9.772, 19.917], [4.723, 4.268, 18.385], [5.838, 4.427, 22.083], [2.984, 2.684, 24.094], [5.687, 9.506, 12.88], [5.831, 0.924, 20.024], [2.679, 7.892, 18.336], [3.321, 2.738, 18.695], [11.097, 7.946, 22.1], [2.095, 4.494, 18.29], [8.561, 4.436, 22.282], [4.429, 6.179, 22.566], [8.232, 2.681, 24.094], [9.679, 6.185, 22.578], [1.841, 4.434, 23.672], [3.465, 6.059, 18.633], [5.844, 0.924, 22.088], [10.056, 9.658, 20.488], [5.794, 6.173, 24.044], [5.912, 7.85, 19.865], [7.114, 2.587, 19.95], [1.014, 7.948, 19.972], [8.644, 6.17, 18.766], [5.789, 2.68, 24.041], [10.695, 8.166, 15.528], [7.364, 10.256, 19.798], [1.846, 7.935, 23.682], [1.841, 0.934, 23.677], [4.64, 6.201, 20.385], [4.43, 9.68, 22.571], [8.236, 6.178, 24.103], [9.674, 2.685, 22.569], [7.878, 2.011, 17.016], [11.046, 9.693, 24.063], [4.425, 2.681, 22.564], [5.436, 6.762, 18.078], [7.204, 6.129, 20.238], [4.739, 9.604, 20.413], [8.654, 2.768, 18.675], [4.618, 2.745, 20.445], [7.086, 4.429, 23.671], [0.793, 1.004, 19.966], [9.683, 9.685, 22.583], [3.315, 7.933, 22.287], [6.062, 4.411, 19.938], [4.584, 1.13, 18.446], [9.939, 6.169, 20.429], [2.937, 3.86, 13.521], [6.517, 8.294, 16.587], [7.929, 6.581, 16.581], [4.801, 4.095, 12.198], [6.385, 4.388, 13.696], [5.341, 9.211, 17.978], [9.783, 6.673, 14.952], [1.578, 1.11, 15.968], [10.635, 5.471, 16.377], [8.53, 3.578, 12.068], [1.944, 2.746, 20.2], [8.011, 2.448, 14.277], [9.823, 0.942, 18.524], [1.639, 1.586, 12.93], [0.629, 4.037, 12.184], [2.033, 4.586, 15.768], [6.322, 0.13, 15.5], [2.872, 9.903, 16.408], [2.723, 7.907, 15.621], [3.461, 5.834, 16.461], [0.817, 3.176, 14.741], [8.097, 0.686, 15.394], [6.042, 4.958, 16.516], [2.013, 1.156, 18.24]]}, "run_times": ["melt and quench of 2 cells with the learned potential PET-MAD, 64 runs (168 atoms): 3,967 to 7,503 s each on 4 vCPUs (AMD EPYC).", "r²SCAN relaxation, 128 runs (168 atoms): 435 to 2,648 s each on 16 vCPUs (AMD EPYC, Intel Xeon).", "HSE06 single point, 4 runs (168 atoms): 721 to 2,052 s each on 16 vCPUs (AMD EPYC, Intel Xeon)."]}